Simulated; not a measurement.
{"material": "amorphous Si₇₈Zr₂₂ oxide", "nominal_atomic_percent": {"O": 66.67, "Si": 26.0, "Zr": 7.33}, "how_its_cells_were_made": "The learned potential PET-MAD-S 1.6 cooled 6 melts of about 100 atoms (starting temperature 4000 to 4300 K) at 88 to 96 K/ps, with its pressure corrected to DFT's, to 45% of their starting temperature, and then to 300 K in a few ps. VASP, in r²SCAN+rVV10 without spin, then relaxed each glass's atoms and volume at 0 K. Springs kept the hot anions from pairing. So fast a quench leaves more disorder than a real glass has, and the composition may really crystallise or unmix.", "cell": "Number 1 of 6. One cell's values scatter about the glass's.", "atoms_in_the_cell": {"O": 66, "Si": 26, "Zr": 7}, "structure": {"method": "A learned potential's quench, last relaxed in r²SCAN+rVV10 by our DFT code.", "cubic_cell_side_angstrom": 11.283, "positions_angstrom": {"O": [[2.32, 4.53, 10.29], [8.35, 9.42, 10.76], [4.23, 4.34, 2.43], [6.97, 9.87, 8.58], [2.67, 10.29, 2.75], [0.48, 5.29, 6.86], [2.6, 6.55, 5.6], [0.47, 10.39, 7.05], [3.19, 1.76, 3.03], [5.18, 3.59, 8.15], [8.99, 10.9, 6.73], [4.64, 0.13, 4.22], [3.61, 2.71, 0.38], [3.09, 7.76, 3.35], [0.13, 5.94, 3.49], [10.16, 3.57, 8.3], [10.38, 4.73, 1.39], [0.33, 8.81, 0.42], [9.31, 7.08, 4.45], [6.61, 0.15, 5.8], [5.18, 9.29, 2.73], [9.6, 7.17, 1.96], [9.75, 1.79, 5.86], [1.37, 3.79, 2.34], [4.09, 6.6, 10.27], [8.79, 1.33, 8.62], [3.59, 8.47, 0.84], [5.72, 6.85, 1.02], [0.83, 1.16, 2.79], [7.67, 3.56, 9.36], [9.46, 6.06, 7.91], [6.67, 5.14, 2.71], [5.77, 4.3, 0.34], [5.39, 1.06, 8.24], [5.56, 3.51, 4.54], [0.96, 1.78, 7.07], [6.91, 5.41, 7.66], [7.14, 0.03, 3.37], [10.16, 8.53, 6.26], [1.55, 7.08, 10.05], [10.81, 0.14, 0.65], [2.22, 0.38, 5.09], [11.02, 0.32, 9.55], [1.15, 7.82, 7.32], [3.13, 2.25, 9.14], [1.2, 6.27, 1.19], [7.73, 7.56, 6.59], [3.54, 2.13, 6.58], [7.97, 2.33, 4.35], [0.04, 8.64, 3.28], [7.44, 2.89, 6.85], [9.87, 2.44, 10.68], [10.38, 6.64, 10.88], [2.74, 5.86, 8.09], [8.02, 5.63, 0.45], [10.06, 10.95, 3.51], [10.58, 8.92, 8.84], [7.99, 9.31, 4.76], [9.41, 4.37, 5.88], [5.72, 2.19, 1.9], [7.6, 7.39, 9.25], [1.64, 2.88, 4.78], [4.65, 8.49, 5.34], [4.85, 6.07, 4.4], [1.19, 2.15, 10.92], [5.71, 8.73, 10.53]], "Si": [[8.64, 2.96, 5.69], [0.5, 5.13, 2.14], [2.08, 1.81, 5.95], [11.08, 1.35, 10.83], [1.72, 6.37, 6.94], [7.94, 6.62, 7.88], [1.68, 2.46, 3.2], [5.32, 4.78, 3.59], [9.09, 2.79, 9.29], [4.3, 2.21, 8.02], [4.76, 7.67, 0.01], [7.15, 8.86, 9.8], [10.47, 7.27, 3.34], [8.8, 8.14, 5.54], [9.52, 6.01, 0.84], [2.71, 5.99, 9.69], [2.56, 2.93, 10.48], [11.26, 8.9, 7.36], [6.75, 3.86, 8.02], [6.56, 5.48, 1.13], [4.8, 3.35, 1.25], [10.26, 4.83, 7.22], [3.79, 7.24, 4.74], [3.67, 8.92, 2.4], [0.58, 7.22, 0.03], [3.12, 0.29, 3.75]], "Zr": [[6.01, 1.7, 3.76], [7.17, 0.3, 7.69], [0.26, 10.5, 2.45], [5.97, 9.79, 4.5], [10.63, 0.68, 7.46], [10.27, 9.8, 10.51], [8.65, 0.18, 4.74]]}}, "density": {"method": "The volume that VASP's r²SCAN+rVV10 gave after the learned potential's quench.", "known_error": "It was 4% from the measured density (root mean square) in 45 oxide glasses and dense films.", "g_per_cm3": 2.8}, "thermal_conductivity": {"method": "Calculated by the harmonic theory of Allen and Feldman, in r²SCAN+rVV10 without spin, by our plane-wave PAW DFT code. That relaxed the cell's atoms again at its volume, to 0.003 eV/Å, and found its force constants by perturbation theory, at 500 eV and Γ. They were interpolated to 4×4×4 wavevectors, with the long-ranged forces of the Born charges. A mode's diffusivity sums its couplings to the others by the heat flux, and we gave that sum's delta function a Gaussian's standard deviation of 1.5 meV, which is four spacings of the lower half of the modes. The modes have Bose–Einstein statistics, and the structure is frozen at every temperature. Anharmonicity, the long free paths of sound waves, any electrons' heat and a film's interfaces are left out.", "known_error": "It usually reads low, and it failed its check on films. For about 55 bulk oxide glasses at room temperature, it gave a median 0.8 of the measured value, and 0.65 to 1.1 for eight in ten. About a quarter of those were measured as diffusivities, which we multiplied by our own heat capacities. For 19 oxide and nitride films the median was 0.8 too, but that range was 0.5 to 1.6, and it predicted the changes between one laboratory's films no better than assuming none. In–Zn and In–Ga–Zn oxides read 0.45 to 0.75, and no oxide of Hf or Zr could be checked. Other temperatures are nearly unchecked, and the cold values can be much lower still, as Si₃N₄'s was at 100 K.", "at_300_k_w_per_m_k": 0.733, "along_x_y_and_z_at_300_k_w_per_m_k": [0.809, 0.749, 0.642], "by_temperature_w_per_m_k": {"100 K": 0.373, "150 K": 0.511, "200 K": 0.608, "250 K": 0.679, "300 K": 0.733, "400 K": 0.809, "500 K": 0.857, "600 K": 0.888}}, "dielectric_response": {"method": "Perturbation theory in r²SCAN+rVV10 by our DFT code, on a shifted 2×2×2 mesh, with the ions' part from the harmonic modes at Γ. One soft mode can dominate that part in a cell.", "known_error": "These weren't themselves checked against measurements. In 356 oxide cells both constants were a median 2% above those of a method in VASP, whose static constant erred by about 25% against measured oxides. That one was 1.6 to 1.8 times too high for five of nine films with much La or Zr, and only 0.4 to 0.6 of the four highest measured constants, those of Nb₂O₅, SrTa₂O₆, LaLuO₃ and a bismuth borate.", "electronic_dielectric_constant": 2.53, "static_dielectric_constant": 5.59, "mean_born_charges_e": {"O": -1.77, "Si": 3.33, "Zr": 4.3}}, "run_times": ["r²SCAN+rVV10 relaxation, perturbation theory with a field and Allen–Feldman sums in our DFT code (99 atoms): 489 s on 16 vCPUs (AMD EPYC)."]}